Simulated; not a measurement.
{"formula": "NiC2N4H2", "space_group": "Pnnm", "property": "refractive index and optical absorption", "method": {"name": "r²SCAN by independent particles, moved to HSE06's gap, without excitons, local fields, phonons or spin–orbit coupling", "program": "dft", "known_error": "We have no test on magnets, and in our tests on 54 other crystals with direct gaps over 1.2 eV, it missed the refractive index measured below the gap by 3% on average."}, "notes": ["In a magnet one shift for all transitions is crude, and those within an ion's own shell, which colour many such crystals, are missing.", "HSE06 can open a false gap in a magnetic chalcogenide, pnictide or intermetallic compound of V, Cr, Fe, Co or Ni that is really a metal, or make a real gap far too wide: in one of our tests three times the measured one.", "The onsets share the error of HSE06's gap. In our tests on 44 magnetic insulators of 3d metals, HSE06 missed the measured gap, mostly an edge of absorption, by 0.7 eV on average, and was usually too wide.", "Coordinates of k are in the reciprocal axes of the conventional cell.", "The remaining notes are on the crystal's structure and ground state.", "r²SCAN can choose the wrong magnetic order, or give one to a crystal that really has none."], "caution": "The crystal's structure or ground state is in some doubt; see the notes after the results.", "structure": {"cell": {"a": 6.504, "b": 8.609, "c": 3.238}, "sites": [["Ni", "2a", 0, 0, 0], ["C", "4g", 0.174, 0.3418, 0], ["N", "4g", 0.0847, 0.224, 0], ["N", "4g", 0.2844, 0.4675, 0], ["H", "4g", 0.1971, 0.5656, 0]], "relaxed_in": "r²SCAN", "starting_structure": "a measured one from the Crystallography Open Database"}, "values": {"refractive_index_at_long_wavelengths": 1.88, "electronic_permittivity": 3.53, "refractive_index_at_589_nm": 1.92, "refractive_index_at_589_nm_by_polarisation": {"along a": 1.92, "along b": 2.14, "along c": 1.68}, "birefringence_at_long_wavelengths": 0.43, "birefringence_at_589_nm": 0.455, "abbe_number": 28, "onset_of_direct_absorption_at_1_per_μm_eV": 4.41, "onset_above_band_gap_eV": 0.47, "onset_of_direct_absorption_at_10_per_μm_eV": 4.46, "direct_absorption_at_589_nm_per_μm": 0, "efficiency_of_an_ideal_solar_cell_0.5_μm_thick_by_direct_absorption_percent": 0.0}, "ground_state": {"method": "r²SCAN", "program": "dft", "energy_above_hull_meV_per_atom": 148, "magnetic_order": "ferromagnetic"}, "notes_on_the_results": {"notes": ["Every transition is moved up by 1.63 eV, which makes the least direct gap 4.40 eV, as in HSE06. The band gap in HSE06 is 3.94 eV, and without a phonon or the flip of a spin nothing is absorbed between the two.", "The transition across r²SCAN's least direct gap, at a point near k = (0, 0.22, 0), is weak: its Kane energy 2|p|²/m is 0.27 eV, as a mean over polarisations (0.00 along a, 0.00 along b and 0.81 along c). The first transition at that point whose mean Kane energy is 1 eV or more lies 0.17 eV higher. But absorption is strong just above that gap, so the transition across the least direct gap doesn't describe the edge.", "The polarisations' onsets lie close together: their spread, from where one reaches 1 per μm to where all do, is 0.03 eV.", "Up to 11 eV, the mean ε₂, smoothed by 0.1 eV, has 5 peaks, of which the lowest in energy and the most prominent are 2.6 at 4.6 eV, 3.8 at 7.7 eV, 4.9 at 8.8 eV and 4.3 at 10.0 eV.", "The remaining notes are on the crystal's structure and ground state.", "Without a U, the gap in r²SCAN of a compound with moments on an open d shell can be several times too narrow."]}, "run_times": {"this_property": ["HSE06 single point with band energies (18 atoms, 48 k-points, bands at 4 k-points, spin-polarised): 37 s on 16 vCPUs (AMD EPYC).", "r²SCAN single point with independent-particle optics (18 atoms, 256 k-points, 105 bands, k·p interpolation between the k-points, spin-polarised): 38 s on 16 vCPUs (AMD EPYC).", "r²SCAN single point with independent-particle optics (18 atoms, 256 k-points, 1 k-point for the optics, 36 empty bands, spin-polarised): 26 s on 16 vCPUs (AMD EPYC).", "Together these used 27 vCPU-minutes."]}}